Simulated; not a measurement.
{"material": "amorphous Fe₇₉B₁₆C₅", "nominal_atomic_percent": {"B": 16.0, "C": 5.0, "Fe": 79.0}, "how_its_cells_were_made": "The learned potential PET-OMat-S 1.0 cooled 4 melts of about 100 atoms (starting temperature 2400 to 2600 K) at 67 to 73 K/ps, with its pressure corrected to DFT's, to 45% of their starting temperature, and then to 300 K in a few ps. VASP, in r²SCAN at one k-point, with collinear spin from a ferromagnetic start, then relaxed each glass's atoms and volume at 0 K. So fast a quench leaves more disorder than a real glass has, and the composition may really crystallise or unmix.", "cell": "Number 1 of 4. One cell's values scatter about the glass's.", "atoms_in_the_cell": {"B": 16, "C": 5, "Fe": 79}, "structure": {"method": "A learned potential's quench, relaxed in r²SCAN by VASP.", "cubic_cell_side_angstrom": 10.167, "positions_angstrom": {"B": [[4.13, 3.6, 6.16], [3.34, 7.21, 6.74], [5.61, 6.48, 4.64], [5.05, 0.68, 6.66], [2.01, 5.99, 6.68], [6.59, 9.46, 0.44], [1.07, 1.97, 6.28], [3.42, 8.57, 9.82], [6.36, 8.39, 9.04], [4.84, 5.49, 3.27], [9.82, 4.38, 8.33], [5.19, 2.24, 9.14], [7.9, 5.24, 0.11], [9.53, 2.13, 0.57], [4.31, 6.37, 1.8], [1.98, 4.44, 0.33]], "C": [[7.05, 3.59, 4.32], [8.66, 7.24, 5.87], [2.7, 1.05, 1.02], [9.43, 8.97, 10.04], [0.59, 6.22, 2.88]], "Fe": [[2.66, 6.15, 3.11], [5.84, 3.51, 2.69], [3.23, 9.47, 3.73], [5.98, 6.08, 9.15], [3.86, 5.38, 7.63], [3.57, 5.76, 5.27], [2.18, 3.84, 6.47], [5.63, 4.53, 5.14], [7.53, 0.32, 5.77], [1.06, 2.56, 8.38], [7.83, 9.89, 8.89], [3.62, 4.32, 1.66], [5.38, 10.04, 4.78], [1.52, 5.08, 8.58], [5.8, 6.46, 6.74], [7.88, 7.6, 0.0], [7.81, 7.51, 7.58], [6.29, 5.76, 1.38], [3.62, 3.77, 9.27], [5.26, 7.9, 0.6], [2.54, 0.38, 9.32], [9.97, 1.86, 2.59], [8.48, 0.14, 1.17], [8.06, 3.44, 1.52], [7.89, 5.41, 5.82], [1.06, 5.42, 4.77], [3.43, 6.24, 10.06], [9.31, 1.16, 7.39], [4.82, 1.42, 3.04], [1.27, 10.1, 1.91], [9.03, 3.88, 3.98], [6.58, 1.52, 7.81], [2.93, 8.01, 1.68], [3.47, 3.71, 4.03], [9.75, 6.42, 9.37], [9.79, 8.08, 1.62], [1.63, 7.98, 5.8], [3.21, 1.48, 5.34], [9.95, 8.64, 8.16], [2.02, 7.45, 8.27], [3.82, 1.98, 7.65], [1.19, 0.28, 4.56], [2.46, 1.82, 2.83], [10.08, 6.25, 6.86], [9.29, 6.86, 4.08], [9.91, 3.69, 6.45], [4.09, 9.96, 1.28], [5.14, 7.76, 3.06], [10.0, 4.14, 0.14], [7.72, 2.9, 6.08], [8.39, 2.72, 9.0], [1.23, 6.22, 1.0], [9.55, 8.96, 5.81], [7.46, 1.72, 3.47], [3.48, 9.5, 6.84], [9.01, 9.66, 3.53], [6.37, 9.81, 2.58], [4.42, 8.0, 5.28], [1.09, 4.2, 2.43], [1.14, 2.93, 4.47], [6.45, 1.44, 0.68], [7.53, 7.79, 2.39], [1.52, 2.44, 0.6], [7.16, 5.53, 3.52], [1.29, 0.15, 7.16], [4.5, 7.84, 8.29], [4.2, 2.21, 0.76], [0.05, 0.59, 9.62], [5.56, 2.23, 5.32], [8.99, 5.76, 1.84], [7.93, 5.04, 8.23], [1.3, 8.51, 0.0], [1.11, 8.11, 3.51], [5.82, 3.82, 7.61], [5.06, 0.01, 9.14], [9.45, 1.52, 5.04], [6.12, 3.8, 10.12], [7.09, 8.02, 4.91], [6.11, 9.12, 7.05]]}}, "density": {"method": "The volume that VASP's r²SCAN gave after the learned potential's quench.", "known_error": "Against 31 measured amorphous metals it was 3% high on average, and its root-mean-square error in a change was 9%.", "g_per_cm3": 7.34}}